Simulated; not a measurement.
{"formula": "TlCu(SeO4)(OH)", "space_group": "P2_1/m", "property": "orbital make-up of the electronic states", "method": {"name": "r²SCAN+U (U = 3 eV on Cu), with Löwdin's projections of the states", "program": "our DFT code", "known_error": "In our tests on eleven compounds of Cr to Ni, VASP's U, which acts on other orbitals than our DFT code's, gave the d states 1 to 9 points more of the valence edge, in one made the lowest empty state another band's, and moved the d states' centre up by up to 0.4 eV and the anion's p down by up to 0.6 in the five where those were compared, while another choice of orbitals often changes a share by 10 to 60% of itself."}, "notes": ["Our DFT code projects the states on free atoms' orbitals, made orthogonal by Löwdin's method, and our own script averages over energy, so counts and shares are approximate.", "A shell's centre is the mean energy of the middle 80% of its filled states, over all its element's atoms, and its marks are the means around their 10% and 90% points. Its count includes its share of the bonds, so a formally empty shell has one too.", "What a shell has below the lowest energy that is counted, as in the 2s bands of N, O and F, is left out, so its count can be short.", "Energies are from the valence-band top, and states are counted down to −12 eV, or −17 for Tl 6s. A shell may have gaps between its marks, so its centre is a mean and needn't be a level. Weight in a distant band can pull a mark far out, and the centre too.", "The U lowers the filled states of the shell that it acts on and raises the empty ones, so these figures depend on its size.", "The shares of the highest filled and the lowest empty state are means over any states that are degenerate with them. Those within 0.3 eV can differ, since a flatter band nearby can outweigh that state.", "The rest of the states lies in shells that aren't named, such as most elements' outer s, or in no orbital, as between the atoms. Most metals' empty p shells aren't projected on, so their neighbours' counts and shares take in part of that weight.", "These states are calculated without spin–orbit coupling, which would split Se 4p and Tl 6p.", "The remaining notes are on the crystal's structure and ground state.", "In our tests on ten oxides and oxychlorides of divalent Cu, the gap in r²SCAN with a U missed measured ones by 0.4 eV on average, and was from 1.0 too narrow to 0.4 too wide.", "r²SCAN+U can choose the wrong magnetic order, or give one to a crystal that really has none.", "Where Cu is beyond divalent, the gap and the moments can be false: r²SCAN with a U gave both to LaCuO₃, whose films are paramagnetic metals (Wang et al., arXiv:2504.07369, 2025)."], "caution": "The crystal's structure or ground state is in some doubt; see the notes after the results.", "values": {"filled_shells": {"Tl 6s": {"electrons_per_atom": 1.9, "centre_eV": -2.33, "lower_mark_eV": -4.9, "upper_mark_eV": -0.2}, "Tl 6p": {"electrons_per_atom": 0.5, "centre_eV": -2.97, "lower_mark_eV": -6.8, "upper_mark_eV": -0.7}, "Cu 3d": {"electrons_per_atom": 9.2, "centre_eV": -3.08, "lower_mark_eV": -5.4, "upper_mark_eV": -1.1}, "H 1s": {"electrons_per_atom": 0.3, "centre_eV": -6.04, "lower_mark_eV": -7.4, "upper_mark_eV": -3.0}, "Se 4p": {"electrons_per_atom": 1.4, "centre_eV": -5.66, "lower_mark_eV": -6.8, "upper_mark_eV": -3.3}, "O 2p": {"electrons_per_atom": 4.9, "centre_eV": -2.85, "lower_mark_eV": -6.5, "upper_mark_eV": -0.7}}, "shares_within_0.3_eV_of_the_valence_band_top_percent": {"O 2p": 64, "Cu 3d": 17, "Tl 6s": 15, "Tl 6p": 1, "the rest": 2}, "shares_within_0.3_eV_of_the_conduction_band_bottom_percent": {"Cu 3d": 68, "O 2p": 23, "Tl 6p": 1, "Se 4p": 1, "the rest": 7}, "shares_of_the_highest_filled_state_percent": {"O 2p": 61, "Tl 6s": 21, "Cu 3d": 14, "Tl 6p": 1, "the rest": 2}, "shares_of_the_lowest_empty_state_percent": {"Cu 3d": 68, "O 2p": 19, "Tl 6p": 4, "Se 4p": 1, "the rest": 8}}, "structure": {"cell": {"a": 4.572, "b": 5.954, "c": 9.089, "beta": 94.18}, "sites": [["Tl", "2e", 0.0938, 0.25, 0.3839], ["Cu", "2a", 0, 0, 0], ["H", "2e", 0.4011, 0.25, 0.1008], ["Se", "2e", 0.4825, 0.25, 0.7724], ["O", "2e", 0.1887, 0.25, 0.1006], ["O", "2e", 0.6577, 0.25, 0.6223], ["O", "2e", 0.7264, 0.25, 0.9233], ["O", "4f", 0.2869, 0.0209, 0.7878]], "relaxed_in": "r²SCAN+U (U = 3 eV on Cu)", "starting_structure": "a measured one from the Crystallography Open Database"}, "ground_state": {"method": "r²SCAN+U", "program": "our DFT code", "energy_above_hull_meV_per_atom": 0, "magnetic_order": "antiferromagnetic"}, "notes_on_the_results": {"notes": ["The remaining notes are on the crystal's structure and ground state.", "The electrons with a U may settle in several states, and this is the lowest that a search found in this cell."]}, "run_times": {"this_property": ["Our DFT code, r²SCAN+U single point with density of states (18 atoms, 90 k-points, 720-point k-mesh for the density of states, spin-polarised): 2.0 min on 16 vCPUs (AMD EPYC)."]}}